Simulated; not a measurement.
{"formula": "La3VO5(OH)3", "space_group": "P2_1/m", "property": "orbital make-up of the electronic states", "method": {"name": "r²SCAN+U (U = 1 eV on V), with Löwdin's projections of the states", "program": "our DFT code", "known_error": "In our tests on eleven compounds of Cr to Ni, VASP's U, which acts on other orbitals than our DFT code's, gave the d states 1 to 9 points more of the valence edge, in one made the lowest empty state another band's, and moved the d states' centre up by up to 0.4 eV and the anion's p down by up to 0.6 in the five where those were compared, while another choice of orbitals often changes a share by 10 to 60% of itself."}, "notes": ["Our DFT code projects the states on free atoms' orbitals, made orthogonal by Löwdin's method, and our own script averages over energy, so counts and shares are approximate.", "A shell's centre is the mean energy of the middle 80% of its filled states, over all its element's atoms, and its marks are the means around their 10% and 90% points. Its count includes its share of the bonds, so a formally empty shell has one too.", "What a shell has below the lowest energy that is counted, as in the 2s bands of N, O and F, is left out, so its count can be short.", "Energies are from the valence-band top, and states are counted down to −12 eV. A shell may have gaps between its marks, so its centre is a mean and needn't be a level. Weight in a distant band can pull a mark far out, and the centre too.", "The U lowers the filled states of the shell that it acts on and raises the empty ones, so these figures depend on its size.", "The shares of the highest filled and the lowest empty state are means over any states that are degenerate with them. Those within 0.3 eV can differ, since a flatter band nearby can outweigh that state.", "The rest of the states lies in shells that aren't named, such as most elements' outer s, or in no orbital, as between the atoms. Most metals' empty p shells aren't projected on, so their neighbours' counts and shares take in part of that weight.", "The d shell of La is wide enough to take in part of the neighbours' states, so its weight in the filled states can be too high.", "The f shell of La is empty in the free atom, so its count is mixed in from other states, and its weight in the filled states depends much on the projection.", "r²SCAN puts the empty f levels of La too low, so their share of the lowest empty states can be too high.", "The remaining notes are on the crystal's structure and ground state.", "r²SCAN+U can choose the wrong magnetic order, or give one to a crystal that really has none.", "A U can give moments to a compound with one d electron that really has none, as it does the metal SrVO₃, and VO₂, whose ions really pair."], "caution": "The crystal's structure or ground state is in some doubt; see the notes after the results.", "structure": {"cell": {"a": 5.689, "b": 10.685, "c": 6.405, "beta": 104.53}, "sites": [["La", "2e", 0.2235, 0.25, 0.1993], ["La", "4f", 0.3114, 0.0435, 0.6984], ["V", "2e", 0.8092, 0.25, 0.5284], ["O", "2e", 0.4624, 0.25, 0.9118], ["O", "2e", 0.9457, 0.25, 0.7975], ["O", "4f", 0.0112, 0.628, 0.5962], ["O", "4f", 0.2651, 0.021, 0.0692], ["O", "4f", 0.4565, 0.6325, 0.5397], ["H", "2e", 0.6329, 0.25, 0.9133], ["H", "4f", 0.155, 0.5412, 0.0989]], "relaxed_in": "r²SCAN+U (U = 1 eV on V)", "starting_structure": "a calculated one from the Materials Project"}, "values": {"filled_shells": {"La 5d": {"electrons_per_atom": 1.1, "centre_eV": -4.17, "lower_mark_eV": -6.2, "upper_mark_eV": -2.7}, "La 4f": {"electrons_per_atom": 0.2, "centre_eV": -3.29, "lower_mark_eV": -5.1, "upper_mark_eV": -2.2}, "V 3d": {"electrons_per_atom": 3.0, "centre_eV": -3.67, "lower_mark_eV": -5.1, "upper_mark_eV": 0.0}, "O 2p": {"electrons_per_atom": 4.8, "centre_eV": -3.79, "lower_mark_eV": -6.2, "upper_mark_eV": -2.4}, "H 1s": {"electrons_per_atom": 0.3, "centre_eV": -7.16, "lower_mark_eV": -7.5, "upper_mark_eV": -6.5}}, "shares_within_0.3_eV_of_the_valence_band_top_percent": {"V 3d": 70, "O 2p": 23, "La 5d": 3, "La 4f": 1, "the rest": 2}, "shares_within_0.3_eV_of_the_conduction_band_bottom_percent": {"V 3d": 67, "O 2p": 20, "La 5d": 5, "La 4f": 4, "H 1s": 1, "the rest": 3}, "shares_of_the_highest_filled_state_percent": {"V 3d": 69, "O 2p": 25, "La 5d": 3, "La 4f": 1, "the rest": 1}, "shares_of_the_lowest_empty_state_percent": {"V 3d": 66, "O 2p": 15, "La 5d": 10, "La 4f": 3, "H 1s": 1, "the rest": 4}, "other_spins_edge_below_the_valence_band_top_eV": 1.85, "other_spins_edge_above_the_conduction_band_bottom_eV": 0.62, "top_and_bottom_have_opposite_spins": false}, "ground_state": {"method": "r²SCAN+U", "program": "our DFT code", "energy_above_hull_meV_per_atom": 0, "magnetic_order": "ferromagnetic", "kind_of_order_is_decided_in_this_method": false}, "notes_on_the_results": {"notes": ["The remaining notes are on the crystal's structure and ground state.", "The magnetic order is undecided, since the lowest states are too close to rank with confidence.", "The gap depends on the order: in r²SCAN+U and on the same k-points, another state, with opposed spins and no net moment, has a gap that is 0.05 eV wider.", "The electrons with a U may settle in several states, and this is the lowest that a search found in this cell."]}, "run_times": {"this_property": ["Our DFT code, r²SCAN+U single point with density of states (30 atoms, 60 k-points, 540-point k-mesh for the density of states, spin-polarised): 3.4 min on 16 vCPUs (AMD EPYC)."]}}